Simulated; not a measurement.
{"material": "amorphous Al₀.₈Lu₀.₂O₁.₅ on GaN", "family": "amorphous insulators on GaN and silicon carbide", "design": {"channel": "GaN", "host": "Al", "guest": "Lu", "share": 0.2, "nitrogen": 0}, "what": "one periodic stack of amorphous Al₀.₈Lu₀.₂O₁.₅ and GaN(0001), with two interfaces", "formula": "Al40Ga120Lu10H18N120O84", "method": "Quenched from the melt with the learned potential PET-MAD, and partly relaxed in r²SCAN with the channel's inner planes held. The barriers use this stack's line-up, HSE06 edges for the channel, and dielectric-dependent PBE0 edges for the vibrating glass. The channel is two mirrored halves, whose backs are capped with hydrogen and face each other across a gap.", "check_against_measurements": {"summary": "Barriers for holes were compared with 18 photoemission values from three groups, mostly of simple oxides on GaN. A change of insulator within one group's values was 0.63 eV off, against 1.03 eV for predicting no change, but among the metal oxides alone it was hardly better than predicting no change. Barriers for electrons failed the same check (1.6 eV off, no better than no change), and oxynitrides, the interface's own dipole and the other properties are unchecked.", "properties": {"barrier for holes": {"bar": "missed, with an error in a change of 0.63 eV, where 0.5 was allowed and predicting no change gives 1.03", "least_change_taken_as_resolved": "0.65 eV"}}, "failed": {"barrier for electrons": "an error in a change of 1.63 eV, against a bar of 0.50 and 1.60 for predicting no change"}}, "known_limit": "Against 12 measured cases on GaN and SiC, ten of this method's conduction edges were within about 0.8 eV, as often high as low. MgO's was about 3 eV too low, and that of an oxide of Al and Ti 1.5 eV too high. So a change in the barrier for electrons between insulators was no better than predicting none.", "caveats": ["By our own rule, a cell is partly crystallised if its cations' strongest Bragg peak is over half a perfect crystal's. Glassy ones have 0.15 to 0.4 of it, and some lie between.", "The hybrid's gaps of these glasses can miss those of real films by about 2 eV either way. Silica's is 9.9 eV against a measured 8.9 (Afanas'ev and Stesmans, 2000), and MgO's barriers on GaN are 2.3 eV for holes and 0.1 for electrons, against a measured 1.2 and 2.8 (Supardan and colleagues, 2019)."], "against_photoemission": "This very pair wasn't compared. In the check's Al₂O₃ on GaN, the insulator's conduction edge over the channel's valence edge is 0.13 eV above the median of 3 series of measurements (whose values span 0.8 eV), and the barrier for holes is within 0.1 eV of the median of 2 series of measurements (whose values span 0.8 eV). This design may miss by another amount.", "quench_ps": 13.8, "partly_crystallised": false, "strongest_bragg_peak_of_the_cations": 0.194, "barriers_ev": {"electrons": 2.91, "holes": 0.831}, "r2scan_gap_at_one_k_point_ev": 1.578, "largest_force_left_ev_angstrom": 0.054, "structure_from_learned_potential": {"lattice_angstrom": [[9.567, 5.524, 0.0], [-9.567, 5.524, 0.0], [0.0, 0.0, 45.625]], "sites_fractional": [["Ga", 0.0049, 0.5093, 0.6129], ["Ga", 0.1701, 0.8396, 0.6092], ["Ga", 0.0018, 0.0083, 0.6134], ["Ga", 0.1751, 0.3412, 0.6161], ["Ga", 0.3372, 0.6694, 0.6161], ["Ga", 0.335, 0.1715, 0.6135], ["Ga", 0.5029, 0.5078, 0.6125], ["Ga", 0.6738, 0.8439, 0.6168], ["Ga", 0.5061, 0.0168, 0.6152], ["Ga", 0.6751, 0.3468, 0.612], ["Ga", 0.8341, 0.6732, 0.6157], ["Ga", 0.8382, 0.1841, 0.6142], ["N", 0.1746, 0.6753, 0.601], ["N", 0.3361, 0.0051, 0.6001], ["N", 0.1692, 0.1732, 0.6005], ["N", 0.3358, 0.5056, 0.6], ["N", 0.5032, 0.8421, 0.604], ["N", 0.5019, 0.3383, 0.6006], ["N", 0.6698, 0.6769, 0.6005], ["N", 0.8362, 0.0121, 0.6011], ["N", 0.6707, 0.1776, 0.5989], ["N", 0.8431, 0.5149, 0.5986], ["N", 0.0027, 0.8394, 0.6012], ["N", 0.0108, 0.3437, 0.6011], ["Ga", 0.1679, 0.6666, 0.5573], ["Ga", 0.3351, 0.0016, 0.557], ["Ga", 0.1669, 0.168, 0.5578], ["Ga", 0.333, 0.5, 0.5576], ["Ga", 0.5008, 0.8343, 0.5592], ["Ga", 0.5004, 0.3339, 0.5575], ["Ga", 0.6674, 0.6685, 0.5579], ["Ga", 0.8328, 0.0014, 0.5581], ["Ga", 0.6675, 0.1678, 0.5571], ["Ga", 0.8347, 0.5022, 0.5569], ["Ga", 0.9986, 0.8332, 0.5574], ["Ga", 0.0016, 0.3339, 0.558], ["N", 0.0, 0.5, 0.544], ["N", 0.1667, 0.8333, 0.544], ["N", 0.0, 0.0, 0.544], ["N", 0.1667, 0.3333, 0.544], ["N", 0.3333, 0.6667, 0.544], ["N", 0.3333, 0.1667, 0.544], ["N", 0.5, 0.5, 0.544], ["N", 0.6667, 0.8333, 0.544], ["N", 0.5, 0.0, 0.544], ["N", 0.6667, 0.3333, 0.544], ["N", 0.8333, 0.6667, 0.544], ["N", 0.8333, 0.1667, 0.544], ["Ga", 0.0, 0.5, 0.5011], ["Ga", 0.1667, 0.8333, 0.5011], ["Ga", 0.0, 0.0, 0.5011], ["Ga", 0.1667, 0.3333, 0.5011], ["Ga", 0.3333, 0.6667, 0.5011], ["Ga", 0.3333, 0.1667, 0.5011], ["Ga", 0.5, 0.5, 0.5011], ["Ga", 0.6667, 0.8333, 0.5011], ["Ga", 0.5, 0.0, 0.5011], ["Ga", 0.6667, 0.3333, 0.5011], ["Ga", 0.8333, 0.6667, 0.5011], ["Ga", 0.8333, 0.1667, 0.5011], ["N", 0.1667, 0.6667, 0.4871], ["N", 0.3333, 1.0, 0.4871], ["N", 0.1667, 0.1667, 0.4871], ["N", 0.3333, 0.5, 0.4871], ["N", 0.5, 0.8333, 0.4871], ["N", 0.5, 0.3333, 0.4871], ["N", 0.6667, 0.6667, 0.4871], ["N", 0.8333, 1.0, 0.4871], ["N", 0.6667, 0.1667, 0.4871], ["N", 0.8333, 0.5, 0.4871], ["N", 0.0, 0.8333, 0.4871], ["N", 1.0, 0.3333, 0.4871], ["Ga", 0.1667, 0.6667, 0.4442], ["Ga", 0.3333, 1.0, 0.4442], ["Ga", 0.1667, 0.1667, 0.4442], ["Ga", 0.3333, 0.5, 0.4442], ["Ga", 0.5, 0.8333, 0.4442], ["Ga", 0.5, 0.3333, 0.4442], ["Ga", 0.6667, 0.6667, 0.4442], ["Ga", 0.8333, 1.0, 0.4442], ["Ga", 0.6667, 0.1667, 0.4442], ["Ga", 0.8333, 0.5, 0.4442], ["Ga", 0.0, 0.8333, 0.4442], ["Ga", 1.0, 0.3333, 0.4442], ["N", 0.0, 0.5, 0.4302], ["N", 0.1667, 0.8333, 0.4302], ["N", 0.0, 0.0, 0.4302], ["N", 0.1667, 0.3333, 0.4302], ["N", 0.3333, 0.6667, 0.4302], ["N", 0.3333, 0.1667, 0.4302], ["N", 0.5, 0.5, 0.4302], ["N", 0.6667, 0.8333, 0.4302], ["N", 0.5, 0.0, 0.4302], ["N", 0.6667, 0.3333, 0.4302], ["N", 0.8333, 0.6667, 0.4302], ["N", 0.8333, 0.1667, 0.4302], ["Ga", 0.0, 0.5, 0.3873], ["Ga", 0.1667, 0.8333, 0.3873], ["Ga", 0.0, 0.0, 0.3873], ["Ga", 0.1667, 0.3333, 0.3873], ["Ga", 0.3333, 0.6667, 0.3873], ["Ga", 0.3333, 0.1667, 0.3873], ["Ga", 0.5, 0.5, 0.3873], ["Ga", 0.6667, 0.8333, 0.3873], ["Ga", 0.5, 0.0, 0.3873], ["Ga", 0.6667, 0.3333, 0.3873], ["Ga", 0.8333, 0.6667, 0.3873], ["Ga", 0.8333, 0.1667, 0.3873], ["N", 0.1667, 0.6667, 0.3732], ["N", 0.3333, 1.0, 0.3732], ["N", 0.1667, 0.1667, 0.3732], ["N", 0.3333, 0.5, 0.3732], ["N", 0.5, 0.8333, 0.3732], ["N", 0.5, 0.3333, 0.3732], ["N", 0.6667, 0.6667, 0.3732], ["N", 0.8333, 1.0, 0.3732], ["N", 0.6667, 0.1667, 0.3732], ["N", 0.8333, 0.5, 0.3732], ["N", 0.0, 0.8333, 0.3732], ["N", 1.0, 0.3333, 0.3732], ["H", 0.3333, 1.0, 0.3509], ["H", 0.1667, 0.1667, 0.3509], ["H", 0.3333, 0.5, 0.3509], ["H", 0.5, 0.8333, 0.3509], ["H", 0.6667, 0.6667, 0.3509], ["H", 0.6667, 0.1667, 0.3509], ["H", 0.8333, 0.5, 0.3509], ["H", 0.0, 0.8333, 0.3509], ["H", 1.0, 0.3333, 0.3509], ["Ga", 0.9969, 0.4969, 0.9997], ["Ga", 0.1666, 0.83, 0.0025], ["Ga", 0.9986, 0.9969, 0.0018], ["Ga", 0.1641, 0.3294, 0.0004], ["Ga", 0.331, 0.6657, 0.0021], ["Ga", 0.3286, 0.1623, 0.0019], ["Ga", 0.4935, 0.4998, 0.9979], ["Ga", 0.6644, 0.8298, 0.998], ["Ga", 0.4992, 0.0019, 0.999], ["Ga", 0.6635, 0.3285, 0.0003], ["Ga", 0.8262, 0.6605, 0.9985], ["Ga", 0.833, 0.1605, 0.999], ["N", 0.1633, 0.6628, 0.0149], ["N", 0.3351, 1.0, 0.0152], ["N", 0.1646, 0.1634, 0.0157], ["N", 0.3302, 0.4981, 0.0143], ["N", 0.5019, 0.8367, 0.0133], ["N", 0.4967, 0.3333, 0.0125], ["N", 0.6612, 0.6624, 0.0127], ["N", 0.8295, 0.9922, 0.0143], ["N", 0.6662, 0.1636, 0.0133], ["N", 0.8273, 0.497, 0.0139], ["N", 0.9947, 0.8251, 0.0136], ["N", 0.9972, 0.3296, 0.0136], ["Ga", 0.166, 0.6656, 0.0574], ["Ga", 0.3345, 0.0004, 0.0576], ["Ga", 0.1665, 0.1665, 0.0577], ["Ga", 0.3332, 0.4994, 0.057], ["Ga", 0.5014, 0.8347, 0.0565], ["Ga", 0.5, 0.3342, 0.0564], ["Ga", 0.666, 0.6663, 0.0561], ["Ga", 0.8323, 0.9987, 0.0568], ["Ga", 0.6668, 0.1661, 0.0566], ["Ga", 0.8328, 0.5001, 0.0567], ["Ga", 0.9986, 0.8317, 0.0569], ["Ga", 0.9996, 0.3328, 0.0565], ["N", 0.0, 0.5, 0.071], ["N", 0.1667, 0.8333, 0.071], ["N", 0.0, 0.0, 0.071], ["N", 0.1667, 0.3333, 0.071], ["N", 0.3333, 0.6667, 0.071], ["N", 0.3333, 0.1667, 0.071], ["N", 0.5, 0.5, 0.071], ["N", 0.6667, 0.8333, 0.071], ["N", 0.5, 0.0, 0.071], ["N", 0.6667, 0.3333, 0.071], ["N", 0.8333, 0.6667, 0.071], ["N", 0.8333, 0.1667, 0.071], ["Ga", 0.0, 0.5, 0.1138], ["Ga", 0.1667, 0.8333, 0.1138], ["Ga", 0.0, 0.0, 0.1138], ["Ga", 0.1667, 0.3333, 0.1138], ["Ga", 0.3333, 0.6667, 0.1138], ["Ga", 0.3333, 0.1667, 0.1138], ["Ga", 0.5, 0.5, 0.1138], ["Ga", 0.6667, 0.8333, 0.1138], ["Ga", 0.5, 0.0, 0.1138], ["Ga", 0.6667, 0.3333, 0.1138], ["Ga", 0.8333, 0.6667, 0.1138], ["Ga", 0.8333, 0.1667, 0.1138], ["N", 0.1667, 0.6667, 0.1279], ["N", 0.3333, 1.0, 0.1279], ["N", 0.1667, 0.1667, 0.1279], ["N", 0.3333, 0.5, 0.1279], ["N", 0.5, 0.8333, 0.1279], ["N", 0.5, 0.3333, 0.1279], ["N", 0.6667, 0.6667, 0.1279], ["N", 0.8333, 1.0, 0.1279], ["N", 0.6667, 0.1667, 0.1279], ["N", 0.8333, 0.5, 0.1279], ["N", 0.0, 0.8333, 0.1279], ["N", 1.0, 0.3333, 0.1279], ["Ga", 0.1667, 0.6667, 0.1708], ["Ga", 0.3333, 1.0, 0.1708], ["Ga", 0.1667, 0.1667, 0.1708], ["Ga", 0.3333, 0.5, 0.1708], ["Ga", 0.5, 0.8333, 0.1708], ["Ga", 0.5, 0.3333, 0.1708], ["Ga", 0.6667, 0.6667, 0.1708], ["Ga", 0.8333, 1.0, 0.1708], ["Ga", 0.6667, 0.1667, 0.1708], ["Ga", 0.8333, 0.5, 0.1708], ["Ga", 0.0, 0.8333, 0.1708], ["Ga", 1.0, 0.3333, 0.1708], ["N", 0.0, 0.5, 0.1848], ["N", 0.1667, 0.8333, 0.1848], ["N", 0.0, 0.0, 0.1848], ["N", 0.1667, 0.3333, 0.1848], ["N", 0.3333, 0.6667, 0.1848], ["N", 0.3333, 0.1667, 0.1848], ["N", 0.5, 0.5, 0.1848], ["N", 0.6667, 0.8333, 0.1848], ["N", 0.5, 0.0, 0.1848], ["N", 0.6667, 0.3333, 0.1848], ["N", 0.8333, 0.6667, 0.1848], ["N", 0.8333, 0.1667, 0.1848], ["Ga", 0.0, 0.5, 0.2277], ["Ga", 0.1667, 0.8333, 0.2277], ["Ga", 0.0, 0.0, 0.2277], ["Ga", 0.1667, 0.3333, 0.2277], ["Ga", 0.3333, 0.6667, 0.2277], ["Ga", 0.3333, 0.1667, 0.2277], ["Ga", 0.5, 0.5, 0.2277], ["Ga", 0.6667, 0.8333, 0.2277], ["Ga", 0.5, 0.0, 0.2277], ["Ga", 0.6667, 0.3333, 0.2277], ["Ga", 0.8333, 0.6667, 0.2277], ["Ga", 0.8333, 0.1667, 0.2277], ["N", 0.1667, 0.6667, 0.2417], ["N", 0.3333, 1.0, 0.2417], ["N", 0.1667, 0.1667, 0.2417], ["N", 0.3333, 0.5, 0.2417], ["N", 0.5, 0.8333, 0.2417], ["N", 0.5, 0.3333, 0.2417], ["N", 0.6667, 0.6667, 0.2417], ["N", 0.8333, 1.0, 0.2417], ["N", 0.6667, 0.1667, 0.2417], ["N", 0.8333, 0.5, 0.2417], ["N", 0.0, 0.8333, 0.2417], ["N", 1.0, 0.3333, 0.2417], ["H", 0.3333, 1.0, 0.2641], ["H", 0.1667, 0.1667, 0.2641], ["H", 0.3333, 0.5, 0.2641], ["H", 0.5, 0.8333, 0.2641], ["H", 0.6667, 0.6667, 0.2641], ["H", 0.6667, 0.1667, 0.2641], ["H", 0.8333, 0.5, 0.2641], ["H", 0.0, 0.8333, 0.2641], ["H", 1.0, 0.3333, 0.2641], ["O", 0.6255, 0.1535, 0.9042], ["Al", 0.354, 0.4957, 0.6735], ["O", 0.4577, 0.8082, 0.916], ["O", 0.7525, 0.0539, 0.8227], ["O", 0.8148, 0.3918, 0.7052], ["O", 0.2086, 0.8676, 0.9629], ["Al", 0.1131, 0.1451, 0.8411], ["Al", 0.9578, 0.8812, 0.8877], ["Al", 0.1552, 0.2213, 0.7761], ["O", 0.3475, 0.6944, 0.9624], ["Al", 0.6481, 0.5115, 0.6706], ["Al", 0.2096, 0.8895, 0.8887], ["Lu", 0.2802, 0.7257, 0.8266], ["O", 0.1315, 0.4961, 0.706], ["O", 0.1318, 0.5842, 0.8682], ["Al", 0.8437, 0.3897, 0.6682], ["Al", 0.4485, 0.6473, 0.937], ["Al", 0.6977, 0.4644, 0.8208], ["O", 0.5916, 0.3084, 0.8], ["Al", 0.4863, 0.4223, 0.7809], ["Al", 0.572, 0.9958, 0.8132], ["Al", 0.8751, 0.0724, 0.7952], ["Al", 0.9843, 0.5215, 0.7905], ["O", 0.8626, 0.1266, 0.7049], ["O", 0.8571, 0.3632, 0.772], ["Lu", 0.6873, 0.0479, 0.6787], ["Al", 0.2839, 0.6829, 0.8918], ["O", 0.5279, 0.0796, 0.6532], ["O", 0.3719, 0.0602, 0.895], ["O", 0.7008, 0.4647, 0.8584], ["O", 0.1375, 0.3414, 0.7537], ["O", 0.49, 0.813, 0.8103], ["O", 0.0093, 0.7638, 0.7798], ["O", 0.1071, 0.5084, 0.8146], ["Lu", 0.6293, 0.4977, 0.8963], ["O", 0.6878, 0.5753, 0.7056], ["O", 0.9751, 0.5033, 0.961], ["Al", 0.004, 0.9069, 0.7913], ["O", 0.4187, 0.5543, 0.7088], ["Al", 0.5311, 0.1831, 0.9352], ["O", 0.4554, 0.495, 0.9565], ["O", 0.61, 0.9592, 0.7201], ["O", 0.2103, 0.7653, 0.9143], ["O", 0.0441, 0.1954, 0.808], ["Al", 0.8073, 0.2875, 0.894], ["Al", 0.2663, 0.875, 0.7097], ["O", 0.6307, 0.9461, 0.876], ["Lu", 0.6893, 0.9976, 0.9265], ["Al", 0.4976, 0.0167, 0.8759], ["O", 0.8356, 0.0928, 0.7598], ["Lu", 0.9254, 0.5854, 0.867], ["O", 0.8803, 0.5444, 0.8172], ["Al", 0.1583, 0.6045, 0.6762], ["O", 0.8091, 0.6987, 0.655], ["O", 0.1262, 0.0204, 0.8161], ["Lu", 0.2711, 0.5574, 0.7442], ["O", 0.5887, 0.6709, 0.9087], ["O", 0.888, 0.9053, 0.7099], ["O", 0.5388, 0.3247, 0.6879], ["O", 0.0637, 0.0438, 0.762], ["O", 0.5718, 0.0643, 0.7786], ["Al", 0.76, 0.755, 0.9315], ["Al", 0.8248, 0.4839, 0.9465], ["O", 0.1741, 0.1271, 0.7056], ["O", 0.9566, 0.0176, 0.862], ["O", 0.6489, 0.7968, 0.9568], ["O", 0.1252, 0.6176, 0.7647], ["O", 0.23, 0.2475, 0.9106], ["Al", 0.3049, 0.452, 0.8793], ["O", 0.0242, 0.9963, 0.9621], ["O", 0.0064, 0.5197, 0.6535], ["O", 0.8127, 0.4429, 0.9088], ["Al", 0.7786, 0.9655, 0.8532], ["Lu", 0.0128, 0.1547, 0.932], ["O", 0.8889, 0.3559, 0.8604], ["Lu", 0.9432, 0.3044, 0.7321], ["O", 0.3414, 0.8456, 0.7422], ["Al", 0.1737, 0.7998, 0.7654], ["O", 0.299, 0.605, 0.6548], ["Al", 0.3301, 0.3185, 0.9435], ["O", 0.6101, 0.2201, 0.7383], ["Al", 0.7683, 0.9585, 0.7322], ["Al", 0.6503, 0.383, 0.7199], ["O", 0.844, 0.8992, 0.7988], ["Al", 0.1661, 0.1538, 0.6698], ["Al", 0.4465, 0.1515, 0.6764], ["O", 0.3355, 0.8483, 0.8671], ["O", 0.5142, 0.0745, 0.839], ["Al", 0.5599, 0.7518, 0.876], ["O", 0.7939, 0.632, 0.9559], ["O", 0.4347, 0.4097, 0.8751], ["O", 0.3079, 0.1387, 0.6535], ["O", 0.212, 0.3274, 0.6569], ["O", 0.8318, 0.1216, 0.9603], ["O", 0.8249, 0.2344, 0.6522], ["O", 0.5813, 0.4437, 0.7485], ["Al", 0.0607, 0.4196, 0.8486], ["O", 0.4479, 0.5581, 0.767], ["O", 0.8473, 0.9268, 0.915], ["Al", 0.3348, 0.8301, 0.9435], ["O", 0.2766, 0.8851, 0.7989], ["O", 0.2119, 0.7795, 0.6779], ["O", 0.1338, 0.8739, 0.7304], ["O", 0.3268, 0.2658, 0.7871], ["O", 0.2973, 0.5394, 0.9119], ["O", 0.8751, 0.1844, 0.9052], ["Al", 0.0621, 0.984, 0.7262], ["Al", 0.8526, 0.863, 0.6724], ["O", 0.0568, 0.814, 0.866], ["O", 0.7218, 0.424, 0.6493], ["Lu", 0.3471, 0.1013, 0.815], ["O", 0.0078, 0.0086, 0.6541], ["O", 0.8351, 0.7024, 0.8995], ["O", 0.3878, 0.6375, 0.863], ["O", 0.7128, 0.8868, 0.6571], ["O", 0.6677, 0.321, 0.9589], ["O", 0.6875, 0.7814, 0.8494], ["O", 0.5036, 0.515, 0.6531], ["O", 0.4145, 0.0395, 0.7056], ["O", 0.6046, 0.5423, 0.8072], ["O", 0.6714, 0.7771, 0.7472], ["Lu", 0.626, 0.7361, 0.7961], ["Al", 0.1657, 0.9879, 0.9478], ["O", 0.1138, 0.9573, 0.9111], ["Al", 0.5745, 0.5984, 0.7323], ["O", 0.4908, 0.0133, 0.9549], ["Al", 0.3536, 0.2247, 0.8885], ["Al", 0.6728, 0.2525, 0.7745], ["O", 0.4841, 0.3033, 0.9194], ["O", 0.3214, 0.155, 0.9595], ["Al", 0.5106, 0.0205, 0.739], ["O", 0.2756, 0.161, 0.8542], ["O", 0.1552, 0.3342, 0.8578], ["O", 0.1764, 0.3055, 0.9612]]}, "structure_after_r2scan": {"lattice_angstrom": [[9.567, 5.524, 0.0], [-9.567, 5.524, 0.0], [0.0, 0.0, 45.625]], "sites_fractional": [["Ga", 0.0051, 0.5063, 0.6133], ["Ga", 0.1707, 0.8375, 0.6108], ["Ga", 0.002, 0.0055, 0.6137], ["Ga", 0.1753, 0.338, 0.6167], ["Ga", 0.3405, 0.6679, 0.6149], ["Ga", 0.3351, 0.1692, 0.6143], ["Ga", 0.5014, 0.5049, 0.6147], ["Ga", 0.674, 0.841, 0.617], ["Ga", 0.5063, 0.0143, 0.6156], ["Ga", 0.6746, 0.3437, 0.6133], ["Ga", 0.8334, 0.67, 0.6166], ["Ga", 0.8383, 0.1804, 0.6149], ["N", 0.1746, 0.6731, 0.6011], ["N", 0.336, 0.003, 0.6004], ["N", 0.1696, 0.1706, 0.6006], ["N", 0.336, 0.5014, 0.5999], ["N", 0.5053, 0.8418, 0.6033], ["N", 0.5024, 0.3364, 0.6012], ["N", 0.6683, 0.673, 0.601], ["N", 0.8367, 0.0096, 0.6012], ["N", 0.6712, 0.1758, 0.5994], ["N", 0.8426, 0.5116, 0.5993], ["N", 0.003, 0.8367, 0.6014], ["N", 0.0107, 0.3408, 0.6012], ["Ga", 0.1677, 0.6666, 0.5576], ["Ga", 0.3347, 0.0011, 0.5574], ["Ga", 0.167, 0.1679, 0.5581], ["Ga", 0.3333, 0.4991, 0.5579], ["Ga", 0.5015, 0.8348, 0.5592], ["Ga", 0.5005, 0.3341, 0.5582], ["Ga", 0.6667, 0.6677, 0.5585], ["Ga", 0.833, 0.0013, 0.5584], ["Ga", 0.6675, 0.1679, 0.5576], ["Ga", 0.8345, 0.502, 0.5575], ["Ga", 0.9989, 0.8329, 0.5579], ["Ga", 0.0018, 0.3336, 0.5584], ["N", 0.0, 0.5, 0.544], ["N", 0.1667, 0.8333, 0.544], ["N", 0.0, 0.0, 0.544], ["N", 0.1667, 0.3333, 0.544], ["N", 0.3333, 0.6667, 0.544], ["N", 0.3333, 0.1667, 0.544], ["N", 0.5, 0.5, 0.544], ["N", 0.6667, 0.8333, 0.544], ["N", 0.5, 0.0, 0.544], ["N", 0.6667, 0.3333, 0.544], ["N", 0.8333, 0.6667, 0.544], ["N", 0.8333, 0.1667, 0.544], ["Ga", 0.0, 0.5, 0.5011], ["Ga", 0.1667, 0.8333, 0.5011], ["Ga", 0.0, 0.0, 0.5011], ["Ga", 0.1667, 0.3333, 0.5011], ["Ga", 0.3333, 0.6667, 0.5011], ["Ga", 0.3333, 0.1667, 0.5011], ["Ga", 0.5, 0.5, 0.5011], ["Ga", 0.6667, 0.8333, 0.5011], ["Ga", 0.5, 0.0, 0.5011], ["Ga", 0.6667, 0.3333, 0.5011], ["Ga", 0.8333, 0.6667, 0.5011], ["Ga", 0.8333, 0.1667, 0.5011], ["N", 0.1667, 0.6667, 0.4871], ["N", 0.3333, 1.0, 0.4871], ["N", 0.1667, 0.1667, 0.4871], ["N", 0.3333, 0.5, 0.4871], ["N", 0.5, 0.8333, 0.4871], ["N", 0.5, 0.3333, 0.4871], ["N", 0.6667, 0.6667, 0.4871], ["N", 0.8333, 1.0, 0.4871], ["N", 0.6667, 0.1667, 0.4871], ["N", 0.8333, 0.5, 0.4871], ["N", 0.0, 0.8333, 0.4871], ["N", 1.0, 0.3333, 0.4871], ["Ga", 0.1667, 0.6667, 0.4442], ["Ga", 0.3333, 1.0, 0.4442], ["Ga", 0.1667, 0.1667, 0.4442], ["Ga", 0.3333, 0.5, 0.4442], ["Ga", 0.5, 0.8333, 0.4442], ["Ga", 0.5, 0.3333, 0.4442], ["Ga", 0.6667, 0.6667, 0.4442], ["Ga", 0.8333, 1.0, 0.4442], ["Ga", 0.6667, 0.1667, 0.4442], ["Ga", 0.8333, 0.5, 0.4442], ["Ga", 0.0, 0.8333, 0.4442], ["Ga", 1.0, 0.3333, 0.4442], ["N", 0.0, 0.5, 0.4302], ["N", 0.1667, 0.8333, 0.4302], ["N", 0.0, 0.0, 0.4302], ["N", 0.1667, 0.3333, 0.4302], ["N", 0.3333, 0.6667, 0.4302], ["N", 0.3333, 0.1667, 0.4302], ["N", 0.5, 0.5, 0.4302], ["N", 0.6667, 0.8333, 0.4302], ["N", 0.5, 0.0, 0.4302], ["N", 0.6667, 0.3333, 0.4302], ["N", 0.8333, 0.6667, 0.4302], ["N", 0.8333, 0.1667, 0.4302], ["Ga", 0.0, 0.5, 0.3873], ["Ga", 0.1667, 0.8333, 0.3873], ["Ga", 0.0, 0.0, 0.3873], ["Ga", 0.1667, 0.3333, 0.3873], ["Ga", 0.3333, 0.6667, 0.3873], ["Ga", 0.3333, 0.1667, 0.3873], ["Ga", 0.5, 0.5, 0.3873], ["Ga", 0.6667, 0.8333, 0.3873], ["Ga", 0.5, 0.0, 0.3873], ["Ga", 0.6667, 0.3333, 0.3873], ["Ga", 0.8333, 0.6667, 0.3873], ["Ga", 0.8333, 0.1667, 0.3873], ["N", 0.1667, 0.6667, 0.3732], ["N", 0.3333, 1.0, 0.3732], ["N", 0.1667, 0.1667, 0.3732], ["N", 0.3333, 0.5, 0.3732], ["N", 0.5, 0.8333, 0.3732], ["N", 0.5, 0.3333, 0.3732], ["N", 0.6667, 0.6667, 0.3732], ["N", 0.8333, 1.0, 0.3732], ["N", 0.6667, 0.1667, 0.3732], ["N", 0.8333, 0.5, 0.3732], ["N", 0.0, 0.8333, 0.3732], ["N", 1.0, 0.3333, 0.3732], ["H", 0.3333, 1.0, 0.3509], ["H", 0.1667, 0.1667, 0.3509], ["H", 0.3333, 0.5, 0.3509], ["H", 0.5, 0.8333, 0.3509], ["H", 0.6667, 0.6667, 0.3509], ["H", 0.6667, 0.1667, 0.3509], ["H", 0.8333, 0.5, 0.3509], ["H", 0.0, 0.8333, 0.3509], ["H", 1.0, 0.3333, 0.3509], ["Ga", 0.9954, 0.4951, 0.9999], ["Ga", 0.1645, 0.8273, 0.0026], ["Ga", 0.9968, 0.9946, 0.0019], ["Ga", 0.1617, 0.3264, 0.0002], ["Ga", 0.3293, 0.6625, 0.0024], ["Ga", 0.3259, 0.159, 0.0022], ["Ga", 0.4911, 0.4961, 0.9977], ["Ga", 0.6631, 0.827, 0.998], ["Ga", 0.4969, 0.9986, 0.9989], ["Ga", 0.6618, 0.3258, 0.0005], ["Ga", 0.8239, 0.6572, 0.9984], ["Ga", 0.8303, 0.1573, 0.9989], ["N", 0.1622, 0.6607, 0.0151], ["N", 0.3335, 0.9973, 0.0154], ["N", 0.1627, 0.1611, 0.016], ["N", 0.3286, 0.4952, 0.0144], ["N", 0.5004, 0.8342, 0.0134], ["N", 0.495, 0.3306, 0.0127], ["N", 0.6592, 0.6592, 0.0129], ["N", 0.8282, 0.9899, 0.0145], ["N", 0.664, 0.1609, 0.0135], ["N", 0.8255, 0.4943, 0.0142], ["N", 0.993, 0.8223, 0.0138], ["N", 0.9951, 0.3271, 0.0135], ["Ga", 0.1658, 0.6654, 0.0574], ["Ga", 0.3344, 0.0001, 0.0575], ["Ga", 0.1661, 0.1664, 0.0577], ["Ga", 0.3329, 0.4989, 0.0569], ["Ga", 0.5013, 0.8347, 0.0564], ["Ga", 0.4998, 0.3341, 0.0563], ["Ga", 0.6657, 0.6658, 0.056], ["Ga", 0.8322, 0.9985, 0.0567], ["Ga", 0.6665, 0.1656, 0.0564], ["Ga", 0.8325, 0.5, 0.0566], ["Ga", 0.9983, 0.8313, 0.0567], ["Ga", 0.9993, 0.3324, 0.0563], ["N", 0.0, 0.5, 0.071], ["N", 0.1667, 0.8333, 0.071], ["N", 0.0, 0.0, 0.071], ["N", 0.1667, 0.3333, 0.071], ["N", 0.3333, 0.6667, 0.071], ["N", 0.3333, 0.1667, 0.071], ["N", 0.5, 0.5, 0.071], ["N", 0.6667, 0.8333, 0.071], ["N", 0.5, 0.0, 0.071], ["N", 0.6667, 0.3333, 0.071], ["N", 0.8333, 0.6667, 0.071], ["N", 0.8333, 0.1667, 0.071], ["Ga", 0.0, 0.5, 0.1138], ["Ga", 0.1667, 0.8333, 0.1138], ["Ga", 0.0, 0.0, 0.1138], ["Ga", 0.1667, 0.3333, 0.1138], ["Ga", 0.3333, 0.6667, 0.1138], ["Ga", 0.3333, 0.1667, 0.1138], ["Ga", 0.5, 0.5, 0.1138], ["Ga", 0.6667, 0.8333, 0.1138], ["Ga", 0.5, 0.0, 0.1138], ["Ga", 0.6667, 0.3333, 0.1138], ["Ga", 0.8333, 0.6667, 0.1138], ["Ga", 0.8333, 0.1667, 0.1138], ["N", 0.1667, 0.6667, 0.1279], ["N", 0.3333, 1.0, 0.1279], ["N", 0.1667, 0.1667, 0.1279], ["N", 0.3333, 0.5, 0.1279], ["N", 0.5, 0.8333, 0.1279], ["N", 0.5, 0.3333, 0.1279], ["N", 0.6667, 0.6667, 0.1279], ["N", 0.8333, 1.0, 0.1279], ["N", 0.6667, 0.1667, 0.1279], ["N", 0.8333, 0.5, 0.1279], ["N", 0.0, 0.8333, 0.1279], ["N", 1.0, 0.3333, 0.1279], ["Ga", 0.1667, 0.6667, 0.1708], ["Ga", 0.3333, 1.0, 0.1708], ["Ga", 0.1667, 0.1667, 0.1708], ["Ga", 0.3333, 0.5, 0.1708], ["Ga", 0.5, 0.8333, 0.1708], ["Ga", 0.5, 0.3333, 0.1708], ["Ga", 0.6667, 0.6667, 0.1708], ["Ga", 0.8333, 1.0, 0.1708], ["Ga", 0.6667, 0.1667, 0.1708], ["Ga", 0.8333, 0.5, 0.1708], ["Ga", 0.0, 0.8333, 0.1708], ["Ga", 1.0, 0.3333, 0.1708], ["N", 0.0, 0.5, 0.1848], ["N", 0.1667, 0.8333, 0.1848], ["N", 0.0, 0.0, 0.1848], ["N", 0.1667, 0.3333, 0.1848], ["N", 0.3333, 0.6667, 0.1848], ["N", 0.3333, 0.1667, 0.1848], ["N", 0.5, 0.5, 0.1848], ["N", 0.6667, 0.8333, 0.1848], ["N", 0.5, 0.0, 0.1848], ["N", 0.6667, 0.3333, 0.1848], ["N", 0.8333, 0.6667, 0.1848], ["N", 0.8333, 0.1667, 0.1848], ["Ga", 0.0, 0.5, 0.2277], ["Ga", 0.1667, 0.8333, 0.2277], ["Ga", 0.0, 0.0, 0.2277], ["Ga", 0.1667, 0.3333, 0.2277], ["Ga", 0.3333, 0.6667, 0.2277], ["Ga", 0.3333, 0.1667, 0.2277], ["Ga", 0.5, 0.5, 0.2277], ["Ga", 0.6667, 0.8333, 0.2277], ["Ga", 0.5, 0.0, 0.2277], ["Ga", 0.6667, 0.3333, 0.2277], ["Ga", 0.8333, 0.6667, 0.2277], ["Ga", 0.8333, 0.1667, 0.2277], ["N", 0.1667, 0.6667, 0.2417], ["N", 0.3333, 1.0, 0.2417], ["N", 0.1667, 0.1667, 0.2417], ["N", 0.3333, 0.5, 0.2417], ["N", 0.5, 0.8333, 0.2417], ["N", 0.5, 0.3333, 0.2417], ["N", 0.6667, 0.6667, 0.2417], ["N", 0.8333, 1.0, 0.2417], ["N", 0.6667, 0.1667, 0.2417], ["N", 0.8333, 0.5, 0.2417], ["N", 0.0, 0.8333, 0.2417], ["N", 1.0, 0.3333, 0.2417], ["H", 0.3333, 1.0, 0.2641], ["H", 0.1667, 0.1667, 0.2641], ["H", 0.3333, 0.5, 0.2641], ["H", 0.5, 0.8333, 0.2641], ["H", 0.6667, 0.6667, 0.2641], ["H", 0.6667, 0.1667, 0.2641], ["H", 0.8333, 0.5, 0.2641], ["H", 0.0, 0.8333, 0.2641], ["H", 1.0, 0.3333, 0.2641], ["O", 0.6145, 0.1401, 0.9043], ["Al", 0.3341, 0.4906, 0.6774], ["O", 0.4469, 0.7955, 0.9163], ["O", 0.7449, 0.0284, 0.8224], ["O", 0.8212, 0.3799, 0.7063], ["O", 0.2047, 0.8618, 0.9631], ["Al", 0.1016, 0.1193, 0.8402], ["Al", 0.9472, 0.8646, 0.8883], ["Al", 0.1439, 0.1938, 0.7749], ["O", 0.3409, 0.6853, 0.9628], ["Al", 0.6328, 0.491, 0.6726], ["Al", 0.1981, 0.8747, 0.8888], ["Lu", 0.2719, 0.7118, 0.827], ["O", 0.1825, 0.4975, 0.6995], ["O", 0.1181, 0.5691, 0.8689], ["Al", 0.8453, 0.3828, 0.6691], ["Al", 0.434, 0.6322, 0.9366], ["Al", 0.6772, 0.4381, 0.8229], ["O", 0.5721, 0.2859, 0.8007], ["Al", 0.4773, 0.398, 0.7817], ["Al", 0.5661, 0.9775, 0.813], ["Al", 0.8665, 0.0393, 0.7957], ["Al", 0.9715, 0.531, 0.7897], ["O", 0.8553, 0.1109, 0.7059], ["O", 0.8438, 0.3571, 0.7734], ["Lu", 0.6819, 0.0383, 0.6797], ["Al", 0.2702, 0.6686, 0.8921], ["O", 0.5229, 0.0715, 0.6538], ["O", 0.3595, 0.0466, 0.8938], ["O", 0.6794, 0.4299, 0.8604], ["O", 0.1245, 0.3146, 0.7527], ["O", 0.4816, 0.7948, 0.8104], ["O", 0.0058, 0.7246, 0.7812], ["O", 0.0903, 0.5075, 0.8145], ["Lu", 0.6158, 0.4817, 0.8971], ["O", 0.6933, 0.5577, 0.707], ["O", 0.9727, 0.5033, 0.9614], ["Al", 0.9975, 0.8728, 0.7918], ["O", 0.429, 0.5389, 0.7103], ["Al", 0.5304, 0.1765, 0.9356], ["O", 0.4456, 0.4837, 0.9566], ["O", 0.603, 0.9394, 0.7205], ["O", 0.2002, 0.7527, 0.9149], ["O", 0.0357, 0.1681, 0.8072], ["Al", 0.7957, 0.2728, 0.893], ["Al", 0.2615, 0.8636, 0.7096], ["O", 0.6203, 0.9316, 0.8765], ["Lu", 0.6793, 0.9843, 0.9268], ["Al", 0.4862, 0.003, 0.8758], ["O", 0.8261, 0.0684, 0.7609], ["Lu", 0.9115, 0.5693, 0.8668], ["O", 0.8582, 0.5304, 0.8187], ["Al", 0.1684, 0.6057, 0.6738], ["O", 0.8108, 0.6963, 0.6554], ["O", 0.1161, 0.9899, 0.8166], ["Lu", 0.2688, 0.5315, 0.7444], ["O", 0.5771, 0.659, 0.9096], ["O", 0.8806, 0.8884, 0.7099], ["O", 0.5374, 0.3108, 0.6896], ["O", 0.0534, 0.0127, 0.7623], ["O", 0.5643, 0.0497, 0.7788], ["Al", 0.7492, 0.7422, 0.9316], ["Al", 0.8218, 0.4777, 0.9461], ["O", 0.1685, 0.1065, 0.7058], ["O", 0.9473, 0.0004, 0.8622], ["O", 0.6452, 0.7904, 0.9575], ["O", 0.1181, 0.592, 0.7612], ["O", 0.2162, 0.2245, 0.9116], ["Al", 0.2916, 0.4417, 0.8782], ["O", 0.0185, 0.9893, 0.9624], ["O", 0.0085, 0.512, 0.654], ["O", 0.8066, 0.4286, 0.9091], ["Al", 0.7687, 0.9488, 0.8546], ["Lu", 0.0033, 0.144, 0.9315], ["O", 0.876, 0.3402, 0.8595], ["Lu", 0.9205, 0.2747, 0.7366], ["O", 0.3378, 0.8306, 0.7413], ["Al", 0.1748, 0.7765, 0.764], ["O", 0.3111, 0.6125, 0.6532], ["Al", 0.3203, 0.3055, 0.9434], ["O", 0.6144, 0.2048, 0.738], ["Al", 0.7591, 0.9352, 0.7327], ["Al", 0.6562, 0.3727, 0.721], ["O", 0.8383, 0.8673, 0.7991], ["Al", 0.1626, 0.1474, 0.6706], ["Al", 0.4401, 0.1401, 0.6773], ["O", 0.3239, 0.8339, 0.8674], ["O", 0.5069, 0.0555, 0.8386], ["Al", 0.5482, 0.7377, 0.8765], ["O", 0.7869, 0.6231, 0.9564], ["O", 0.4195, 0.3964, 0.8771], ["O", 0.3053, 0.1334, 0.6541], ["O", 0.2051, 0.3193, 0.6574], ["O", 0.8228, 0.113, 0.9605], ["O", 0.8229, 0.2264, 0.6529], ["O", 0.5848, 0.4281, 0.7505], ["Al", 0.0476, 0.4087, 0.8475], ["O", 0.4416, 0.5356, 0.7682], ["O", 0.8391, 0.9139, 0.9153], ["Al", 0.3266, 0.8197, 0.9434], ["O", 0.2711, 0.8669, 0.7974], ["O", 0.2078, 0.7762, 0.6766], ["O", 0.1239, 0.8504, 0.7307], ["O", 0.3152, 0.2401, 0.7856], ["O", 0.2841, 0.5249, 0.9118], ["O", 0.8621, 0.1689, 0.9047], ["Al", 0.0538, 0.9621, 0.7259], ["Al", 0.8509, 0.8576, 0.6721], ["O", 0.0444, 0.7975, 0.8666], ["O", 0.7209, 0.4176, 0.6508], ["Lu", 0.3387, 0.0812, 0.8146], ["O", 0.0057, 0.0042, 0.6544], ["O", 0.8214, 0.6856, 0.8998], ["O", 0.3767, 0.6257, 0.8631], ["O", 0.7113, 0.8821, 0.657], ["O", 0.6647, 0.3155, 0.9593], ["O", 0.6763, 0.7647, 0.8504], ["O", 0.4939, 0.5026, 0.655], ["O", 0.4092, 0.0285, 0.7066], ["O", 0.5815, 0.5142, 0.8103], ["O", 0.6688, 0.7579, 0.7486], ["Lu", 0.6146, 0.7117, 0.7981], ["Al", 0.1596, 0.9809, 0.9478], ["O", 0.1027, 0.9399, 0.9116], ["Al", 0.5782, 0.5812, 0.7337], ["O", 0.4862, 0.0065, 0.9554], ["Al", 0.3404, 0.2093, 0.8883], ["Al", 0.6616, 0.2387, 0.7753], ["O", 0.4723, 0.2871, 0.92], ["O", 0.3127, 0.1467, 0.9607], ["Al", 0.5065, 0.0041, 0.7395], ["O", 0.2678, 0.1512, 0.8532], ["O", 0.1439, 0.3254, 0.8568], ["O", 0.168, 0.2968, 0.9613]]}, "definitions": "The barrier for holes is the channel's valence edge less the insulator's, and that for electrons is the insulator's conduction edge less the channel's. By our own rule, the glass's valence edge passes over one filled level for every 20 anions, which in oxides usually puts it 0.2 to 0.7 eV under the highest, and with nitrogen can put it further. Its conduction edge passes over up to as many empty levels that are spread over fewer than ten atoms.", "run_times": ["r²SCAN and HSE06 on the channel's crystal (4 atoms): 11 s on 16 vCPUs (Intel Xeon).", "melt, quench and vibrations of the glass with PET-MAD, 6 runs (115 atoms): 2,633 to 2,758 s each on 4 vCPUs (AMD EPYC).", "r²SCAN relaxation of the glass in the DFT code, 6 runs (115 atoms): 88 to 269 s each on 16 vCPUs (AMD EPYC).", "levels of the glass in the DFT code, once with HSE06 and twice with dielectric-dependent PBE0, 6 runs (115 atoms): 212 to 676 s each on 16 vCPUs (AMD EPYC, Intel Xeon).", "melt and quench of the insulator on the channel with PET-MAD, 10 runs (302 atoms): 816 to 1,777 s each on 16 vCPUs (AMD EPYC, Intel Xeon).", "r²SCAN relaxation of the stack in the DFT code, 10 runs (392 atoms): 327 to 624 s each on 16 vCPUs (AMD EPYC, Intel Xeon)."]}